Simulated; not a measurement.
{"fragment": "Rh(CH2CHCH)", "formula": "RhC3H4", "face": "Rh(211)", "about": "Part of a network of reactions for the thermal atomic layer deposition of Rh on itself. The slab was cut from the crystal at rev-vdW-DF2's lattice (a = 3.811 Å), and is 8.4 Å thick, with its lowest 50% of atoms held. It has (111) terraces three atoms wide, between (100) steps. In rev-vdW-DF2's tests of this slab with Cl, CO and an adatom, a finer k-mesh than the energies' moved an energy of adsorption by up to 0.02 eV (1.3%), a wider cell (where the site was the same) by 0.006 eV (0.4%), and more held layers by 0.03 eV (1.7%), where the percentages are of those energies' mean size. The clean slab has no moment in rev-vdW-DF2, but r²SCAN+rVV10 has a magnetic state that is 2 meV an atom lower, which isn't used.", "method": "Plane-wave PAW DFT. rev-vdW-DF2 made the structures and vibrations, from starts that learned potentials proposed, and r²SCAN+rVV10, optB88-vdW and RPBE are single points on those structures. optB88-vdW is close kin to rev-vdW-DF2, so their agreement shows little, and RPBE has no dispersion, so it binds large fragments too weakly. A star marks what is adsorbed. Each fragment is alone in its cell on a clean face, where a film that grows is crowded and rough. Energies are electronic, with no zero-point energy unless they say so. The slab is Rh72, with its lowest 36 atoms held, in a cell of 1.07 nm² by 25 Å, with a dipole correction. Its k-mesh is 2×2 shifted for structures and 3×3 for energies, which are extrapolated from a Gaussian smearing of 0.2 eV. Each energy had a search for lower electronic states. rev-vdW-DF2's also tested for a magnet, and the other methods have spin only where it found one. Free molecules and solids were relaxed in rev-vdW-DF2 too, in cells and meshes of their own, and each method has one cutoff for them and the slab. Atoms count as bonded within 1.22 times the sum of their covalent radii plus 0.1 Å, and hollows of different stacking aren't told apart. Wavenumbers are with the slab held still, so by the reduced mass the stretch of a bond to one of its atoms is too low, by up to about half where that atom is much the lighter.", "search": "The learned potential PET-MAD relaxed 112 starts, which were made by docking it at random sites. It then tried 64 changes to the lowest. Another learned potential relaxed 144 more starts. DFT relaxed 5 of the proposed structures.", "known_errors": ["Against 9 binding energies of H, O and small molecules on Ru, Rh and Ir, derived from measurements, the mean absolute error was 0.33 eV (29% of the mean size) in rev-vdW-DF2, 0.49 (43%) in r²SCAN+rVV10, 0.33 (29%) in optB88-vdW and 0.29 (25%) in RPBE. In rev-vdW-DF2, all of them were too strong. RPBE's error is mostly that of NH₃ and two alkanes, which it binds too weakly or not at all. In rev-vdW-DF2, 7 differences between them of over 0.2 eV (0.61 on average) were 25% off, and 100% had the right sign. So rev-vdW-DF2 missed our pass mark (0.2 eV and 25%, with differences under 50% off and 85% right in sign). Trends between faces are barely tested. No measured case had a halogen, a precursor or a large ligand, or was on Mo or a compound.", "In all 26 whole reactions that were checked against tabulated enthalpies (of metal halides, carbonyls and RuO₄), all four methods put the way from the gaseous precursor to the film too far uphill, by a mean 1.6 to 1.9 eV a molecule (47% to 57% of the mean size). Their spread doesn't show this error, and how it's shared among the steps is unknown.", "A random 75 early fragments were searched again, about three times as hard and from another seed. In rev-vdW-DF2 that found a state over 0.1 eV lower (3% of a mean formation energy) in 6 of them, by at most 0.8 eV. The larger ones among them had had about 50 to 65 starts on PET-MAD, where later ones have 112."], "formation_energy_eV": {"reaction": "Rh(solid) + 3 CH4(g) → Rh(CH2CHCH)* + 4 H2(g)", "rev-vdW-DF2": 2.31, "r²SCAN+rVV10": 2.45, "optB88-vdW": 2.32, "RPBE": 3.37, "range": "1.06 eV, 41% of their mean size (0.14 eV without RPBE)", "signs": "agree"}, "in_rev-vdW-DF2": {"bonded": "Rh to 5 Rh; C to 1 Rh (×3)", "bonds_to_the_slab_Å": {"Rh1–Rh(s)": [2.53, 2.64, 2.66, 2.69, 2.71], "C2–Rh(s)": [2.06], "C4–Rh(s)": [2.42], "C6–Rh(s)": [2.12]}, "own_bonds_Å": {"Rh1–C2": 2.01, "C2–H3": 1.1, "C2–C4": 1.44, "C4–H5": 1.1, "C4–C6": 1.44, "C6–H7": 1.1, "C6–H8": 1.1}, "bader_charge_e": -0.13, "bader_charges_e": {"Rh1": 0.13, "C2": -0.24, "H3": 0.04, "C4": -0.07, "H5": 0.04, "C6": -0.11, "H7": 0.04, "H8": 0.05}, "work_function_eV": {"clean": 5.15, "with_it": 4.7}, "d_band_centre_of_the_bonded_atoms_when_clean_eV": -1.73, "largest_move_of_a_slab_atom_Å": 0.11, "wavenumbers_cm-1": "70 103 122 156 169 252 341 414 457 537 678 738 885 914 943 1017 1177 1206 1350 1414 2935 2962 3005 3048", "poses_and_their_eV_above_it_on_the_structures_mesh": [["Rh to 5 Rh; C to 1 Rh (×3)", 0.0], ["Rh to 5 Rh; C to 2 Rh", 0.1], ["Rh to 5 Rh; C to 1 Rh (×2)", 0.14], ["Rh to 5 Rh; C to 2 Rh (×2); C to 1 Rh; H to 1 Rh", 0.15], ["Rh to 5 Rh; C to 3 Rh; H to 1 Rh", 0.22]], "structure_Å": "Rh1 0.00 0.00 0.79; C2 -0.12 -1.66 1.92; H3 -0.98 -1.62 2.62; C4 0.77 -2.76 2.12; H5 0.39 -3.55 2.79; C6 2.15 -2.89 1.73; H7 2.77 -3.56 2.34; H8 2.66 -1.99 1.38; Rh(s) -1.11 1.03 -1.39; Rh(s) 1.01 -0.70 -1.42; Rh(s) 1.33 1.84 -0.66; Rh(s) -0.50 -2.49 0.08; Rh(s) -2.50 -0.69 0.02; Rh(s) 1.67 -4.10 0.05"}, "run_times": ["a search for a fragment's poses with the learned potential PET-MAD (80 atoms): 603 s on 16 vCPUs (AMD EPYC).", "relaxations with a learned potential, and not DFT (80 atoms): 28 s on one shared H100.", "rev-vdW-DF2 relaxation of a slab, 6 runs (72 to 80 atoms): 34 to 448 s each on 16 vCPUs (AMD EPYC, Intel Xeon).", "rev-vdW-DF2 single point on a slab, with a search for lower electronic states, 4 runs (72 to 80 atoms): 25 to 529 s each on 16 vCPUs (AMD EPYC, Intel Xeon).", "r²SCAN+rVV10 single point on a slab, with a search for lower electronic states, 2 runs (72 to 80 atoms): 122 to 189 s each on 16 vCPUs (AMD EPYC).", "optB88-vdW single point on a slab, with a search for lower electronic states, 2 runs (72 to 80 atoms): 38 to 87 s each on 16 vCPUs (AMD EPYC, Intel Xeon).", "RPBE single point on a slab, with a search for lower electronic states, 2 runs (72 to 80 atoms): 29 to 47 s each on 16 vCPUs (AMD EPYC).", "rev-vdW-DF2 force constants of an adsorbate by finite differences in the DFT code, 2 runs (80 atoms): 593 to 1,659 s each on 16 vCPUs (Intel Xeon)."]}